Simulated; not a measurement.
{"series": "Fluorite oxides with 2 Nd on cation sites and 1 anion vacancy, in a cell of 32 formula units, as a (001) film at -2% strain", "what_changes": "the host", "about": "These values are gathered from the members' own records, and the series may have further members that aren't given here. A pair of members is compared in the methods that have both. The methods disagree on it if two put it in opposite orders, each by more than any stated margin, and it's otherwise too close to tell if one is within that margin. Signs are counted likewise. A percentage is null where the mean size is within the margin. Agreement between methods doesn't show that they're right.", "quantities": [{"quantity": "the monoclinic (P2₁/c) phase's energy over that of the polar phase in the film's named orientation, in meV per formula unit", "methods_and_checks": ["DFT, from structures that the learned potential PET-MAD proposed. Each semilocal functional has its own relaxations, and any other method is a single point on those of r²SCAN+rVV10. A film is a bulk cell, strained from its own composition's stress-free polar phase. This phase takes its lowest orientation on that plane in r²SCAN+rVV10, while the polar one that it's set against isn't turned. The other methods mostly keep that orientation, which needn't be their lowest. The nearest checks against measurements follow, for r²SCAN+rVV10. The tetragonal phase's energy over the monoclinic's at 0 K, against the heats of that change in hot HfO2 and ZrO2: 28% too high on 2 values (mark 30%); the change is 98% off. This missed our marks. Whether the dopants with which one lab found a high remanent polarisation (Y, La, Sr, Ba, Nd, Sm and Er) favour polar over monoclinic HfO2, at 6.25%, more than those with a low one (Al, Ga, In, Mg, Co and Ni): 42 of 42 pairs go the right way. This met our marks. The order within either group wasn't tested. Which way HfO2's phases move with more Y, Sr, Ba, Mg or Ce, against experiment: 5 of 6 go the right way. This met our marks. The wrong one is Mg's."], "members": [{"member": "HfO2", "r²SCAN+rVV10": -11.5, "r²SCAN": -26.0, "PBEsol": -26.0, "LDA": -14.5, "HSE06": -30.2}, {"member": "ZrO2", "r²SCAN+rVV10": -4.7, "r²SCAN": -17.9, "PBEsol": -19.0, "LDA": -5.5, "HSE06": -24.8}], "agreement": {"margin": 2.0, "all methods": {"on_each_member's_sign": {"agree": 2, "disagree": 0}, "on_each_pair's_order": {"agree": 1, "disagree": 0}}, "r²SCAN against r²SCAN+rVV10": {"on_each_member's_sign": {"agree": 2, "disagree": 0}, "on_each_pair's_order": {"agree": 1, "disagree": 0}, "mean_difference": -13.8, "mean_absolute_difference_as_percent_of_the_mean_size": 171.0, "mean_absolute_difference_in_changes_between_members_as_percent_of_their_mean_size": 19.1}, "PBEsol against r²SCAN+rVV10": {"on_each_member's_sign": {"agree": 2, "disagree": 0}, "on_each_pair's_order": {"agree": 1, "disagree": 0}, "mean_difference": -14.4, "mean_absolute_difference_as_percent_of_the_mean_size": 177.8, "mean_absolute_difference_in_changes_between_members_as_percent_of_their_mean_size": 2.9}, "LDA against r²SCAN+rVV10": {"on_each_member's_sign": {"agree": 2, "disagree": 0}, "on_each_pair's_order": {"agree": 1, "disagree": 0}, "mean_difference": -1.9, "mean_absolute_difference_as_percent_of_the_mean_size": 23.5, "mean_absolute_difference_in_changes_between_members_as_percent_of_their_mean_size": 32.4}, "HSE06 against r²SCAN+rVV10": {"on_each_member's_sign": {"agree": 2, "disagree": 0}, "on_each_pair's_order": {"agree": 1, "disagree": 0}, "mean_difference": -19.4, "mean_absolute_difference_as_percent_of_the_mean_size": 239.5, "mean_absolute_difference_in_changes_between_members_as_percent_of_their_mean_size": 20.6}}}, {"quantity": "the tetragonal (P4₂/nmc) phase's energy over that of the polar phase in the film's named orientation, in meV per formula unit", "methods_and_checks": ["DFT, from structures that the learned potential PET-MAD proposed. Each semilocal functional has its own relaxations, and any other method is a single point on those of r²SCAN+rVV10. A film is a bulk cell, strained from its own composition's stress-free polar phase. This phase takes its lowest orientation on that plane in r²SCAN+rVV10, while the polar one that it's set against isn't turned. The other methods mostly keep that orientation, which needn't be their lowest. The nearest checks against measurements follow, for r²SCAN+rVV10. The tetragonal phase's energy over the monoclinic's at 0 K, against the heats of that change in hot HfO2 and ZrO2: 28% too high on 2 values (mark 30%); the change is 98% off. This missed our marks. Whether the dopants with which one lab found a high remanent polarisation (Y, La, Sr, Ba, Nd, Sm and Er) favour polar over monoclinic HfO2, at 6.25%, more than those with a low one (Al, Ga, In, Mg, Co and Ni): 42 of 42 pairs go the right way. This met our marks. The order within either group wasn't tested. Which way HfO2's phases move with more Y, Sr, Ba, Mg or Ce, against experiment: 5 of 6 go the right way. This met our marks. The wrong one is Mg's."], "members": [{"member": "HfO2", "note": "Its own record lists a doubt. The cell that is listed as tetragonal is so only on average. It has distorted with the cell's own period, and only 57% of the Hf and Zr that could have eight bonds keep them. An undistorted tetragonal phase would lie higher.", "r²SCAN+rVV10": 36.3, "r²SCAN": 38.1, "PBEsol": 29.1, "LDA": 19.4, "HSE06": 27.6}, {"member": "ZrO2", "r²SCAN+rVV10": -8.8, "r²SCAN": -3.0, "PBEsol": -11.8, "LDA": -33.2, "HSE06": -4.3}], "agreement": {"margin": 2.0, "all methods": {"on_each_member's_sign": {"agree": 2, "disagree": 0}, "on_each_pair's_order": {"agree": 1, "disagree": 0}}, "r²SCAN against r²SCAN+rVV10": {"on_each_member's_sign": {"agree": 2, "disagree": 0}, "on_each_pair's_order": {"agree": 1, "disagree": 0}, "mean_difference": 3.8, "mean_absolute_difference_as_percent_of_the_mean_size": 16.9, "mean_absolute_difference_in_changes_between_members_as_percent_of_their_mean_size": 8.9}, "PBEsol against r²SCAN+rVV10": {"on_each_member's_sign": {"agree": 2, "disagree": 0}, "on_each_pair's_order": {"agree": 1, "disagree": 0}, "mean_difference": -5.1, "mean_absolute_difference_as_percent_of_the_mean_size": 22.6, "mean_absolute_difference_in_changes_between_members_as_percent_of_their_mean_size": 9.3}, "LDA against r²SCAN+rVV10": {"on_each_member's_sign": {"agree": 2, "disagree": 0}, "on_each_pair's_order": {"agree": 1, "disagree": 0}, "mean_difference": -20.6, "mean_absolute_difference_as_percent_of_the_mean_size": 91.6, "mean_absolute_difference_in_changes_between_members_as_percent_of_their_mean_size": 16.6}, "HSE06 against r²SCAN+rVV10": {"on_each_member's_sign": {"agree": 2, "disagree": 0}, "on_each_pair's_order": {"agree": 1, "disagree": 0}, "mean_difference": -2.1, "mean_absolute_difference_as_percent_of_the_mean_size": 29.3, "mean_absolute_difference_in_changes_between_members_as_percent_of_their_mean_size": 29.3}}}, {"quantity": "the best-oriented polar phase's energy over that of the polar phase in the film's named orientation, in meV per formula unit", "methods_and_checks": ["DFT, from structures that the learned potential PET-MAD proposed. Each semilocal functional has its own relaxations, and any other method is a single point on those of r²SCAN+rVV10. A film is a bulk cell, strained from its own composition's stress-free polar phase. This phase takes its lowest orientation on that plane in r²SCAN+rVV10, while the polar one that it's set against isn't turned. The other methods mostly keep that orientation, which needn't be their lowest. The nearest checks against measurements follow, for r²SCAN+rVV10. The tetragonal phase's energy over the monoclinic's at 0 K, against the heats of that change in hot HfO2 and ZrO2: 28% too high on 2 values (mark 30%); the change is 98% off. This missed our marks. Whether the dopants with which one lab found a high remanent polarisation (Y, La, Sr, Ba, Nd, Sm and Er) favour polar over monoclinic HfO2, at 6.25%, more than those with a low one (Al, Ga, In, Mg, Co and Ni): 42 of 42 pairs go the right way. This met our marks. The order within either group wasn't tested. Which way HfO2's phases move with more Y, Sr, Ba, Mg or Ce, against experiment: 5 of 6 go the right way. This met our marks. The wrong one is Mg's."], "members": [{"member": "HfO2", "r²SCAN+rVV10": -23.6, "r²SCAN": -22.5, "PBEsol": -22.7, "LDA": -24.1, "HSE06": -33.5}, {"member": "ZrO2", "r²SCAN+rVV10": -23.0, "r²SCAN": -21.8, "PBEsol": -22.4, "LDA": -23.9, "HSE06": -21.1}], "agreement": {"margin": 2.0, "all methods": {"on_each_member's_sign": {"agree": 2, "disagree": 0}, "on_each_pair's_order": {"agree": 0, "disagree": 0, "too_close_to_tell": 1}}, "r²SCAN against r²SCAN+rVV10": {"on_each_member's_sign": {"agree": 2, "disagree": 0}, "on_each_pair's_order": {"agree": 0, "disagree": 0, "too_close_to_tell": 1}, "mean_difference": 1.15, "mean_absolute_difference_as_percent_of_the_mean_size": 4.9, "mean_absolute_difference_in_changes_between_members_as_percent_of_their_mean_size": null}, "PBEsol against r²SCAN+rVV10": {"on_each_member's_sign": {"agree": 2, "disagree": 0}, "on_each_pair's_order": {"agree": 0, "disagree": 0, "too_close_to_tell": 1}, "mean_difference": 0.75, "mean_absolute_difference_as_percent_of_the_mean_size": 3.2, "mean_absolute_difference_in_changes_between_members_as_percent_of_their_mean_size": null}, "LDA against r²SCAN+rVV10": {"on_each_member's_sign": {"agree": 2, "disagree": 0}, "on_each_pair's_order": {"agree": 0, "disagree": 0, "too_close_to_tell": 1}, "mean_difference": -0.7, "mean_absolute_difference_as_percent_of_the_mean_size": 3.0, "mean_absolute_difference_in_changes_between_members_as_percent_of_their_mean_size": null}, "HSE06 against r²SCAN+rVV10": {"on_each_member's_sign": {"agree": 2, "disagree": 0}, "on_each_pair's_order": {"agree": 0, "disagree": 0, "too_close_to_tell": 1}, "mean_difference": -4.0, "mean_absolute_difference_as_percent_of_the_mean_size": 25.3, "mean_absolute_difference_in_changes_between_members_as_percent_of_their_mean_size": null}}}, {"quantity": "the polar phase's gap, in eV", "methods_and_checks": ["DFT, from structures that the learned potential PET-MAD proposed. Each semilocal functional has its own relaxations, and any other method is a single point on those of r²SCAN+rVV10. A film is a bulk cell, strained from its own composition's stress-free polar phase. The gap counts a defect's level. The nearest checks against measurements follow. The HSE06 gap, against a film of Hf0.5Zr0.5O2: 6% too high on 1 value (mark 10%). This met our marks."], "members": [{"member": "HfO2", "r²SCAN+rVV10": 3.9, "r²SCAN": 3.95, "PBEsol": 3.42, "LDA": 3.38, "HSE06": 4.97}, {"member": "ZrO2", "r²SCAN+rVV10": 3.81, "r²SCAN": 3.85, "PBEsol": 3.35, "LDA": 3.33, "HSE06": 4.88}], "agreement": {"margin": 0.03, "all methods": {"on_each_member's_sign": {"agree": 2, "disagree": 0}, "on_each_pair's_order": {"agree": 1, "disagree": 0}}, "r²SCAN against r²SCAN+rVV10": {"on_each_member's_sign": {"agree": 2, "disagree": 0}, "on_each_pair's_order": {"agree": 1, "disagree": 0}, "mean_difference": 0.045, "mean_absolute_difference_as_percent_of_the_mean_size": 1.2, "mean_absolute_difference_in_changes_between_members_as_percent_of_their_mean_size": 11.1}, "PBEsol against r²SCAN+rVV10": {"on_each_member's_sign": {"agree": 2, "disagree": 0}, "on_each_pair's_order": {"agree": 1, "disagree": 0}, "mean_difference": -0.47, "mean_absolute_difference_as_percent_of_the_mean_size": 12.2, "mean_absolute_difference_in_changes_between_members_as_percent_of_their_mean_size": 22.2}, "LDA against r²SCAN+rVV10": {"on_each_member's_sign": {"agree": 2, "disagree": 0}, "on_each_pair's_order": {"agree": 1, "disagree": 0}, "mean_difference": -0.5, "mean_absolute_difference_as_percent_of_the_mean_size": 13.0, "mean_absolute_difference_in_changes_between_members_as_percent_of_their_mean_size": 44.4}, "HSE06 against r²SCAN+rVV10": {"on_each_member's_sign": {"agree": 2, "disagree": 0}, "on_each_pair's_order": {"agree": 1, "disagree": 0}, "mean_difference": 1.07, "mean_absolute_difference_as_percent_of_the_mean_size": 27.8, "mean_absolute_difference_in_changes_between_members_as_percent_of_their_mean_size": 0.0}}}, {"quantity": "the barrier to uniform reversal by the tetragonal structure, in meV per formula unit", "methods_and_checks": ["DFT, from structures that the learned potential PET-MAD proposed. Each semilocal functional has its own relaxations, and any other method is a single point on those of r²SCAN+rVV10. A film is a bulk cell, strained from its own composition's stress-free polar phase. A barrier is its top over the starting state, so it leaves out the larger climb from any lower structure on the way. Barriers have no measured values. The nearest checks against measurements follow, for r²SCAN+rVV10. The steepest slope of a uniform reversal's energy against its polarisation, on the route where it's least, against the coercive fields along c of (111) HfO2 films with Ce, Y or Zr: 7.7 times as large on 5 values (mark 50%). This missed our marks. Films switch by nuclei and moving walls."], "members": [{"member": "HfO2", "r²SCAN+rVV10": 75.0, "r²SCAN": 71.8, "PBEsol": 65.8, "LDA": 63.7, "HSE06": 65.3}, {"member": "ZrO2", "note": "Its own record lists a doubt. In LDA, the reversed state of the route by the tetragonal structure relaxed to a structure nearer to the tetragonal phase.", "r²SCAN+rVV10": 41.1, "r²SCAN": 42.3, "PBEsol": 34.7, "HSE06": 37.2}], "agreement": {"margin": 2.0, "all methods": {"on_each_member's_sign": {"agree": 2, "disagree": 0}, "on_each_pair's_order": {"agree": 1, "disagree": 0}}, "r²SCAN against r²SCAN+rVV10": {"on_each_member's_sign": {"agree": 2, "disagree": 0}, "on_each_pair's_order": {"agree": 1, "disagree": 0}, "mean_difference": -1.0, "mean_absolute_difference_as_percent_of_the_mean_size": 3.8, "mean_absolute_difference_in_changes_between_members_as_percent_of_their_mean_size": 13.0}, "PBEsol against r²SCAN+rVV10": {"on_each_member's_sign": {"agree": 2, "disagree": 0}, "on_each_pair's_order": {"agree": 1, "disagree": 0}, "mean_difference": -7.8, "mean_absolute_difference_as_percent_of_the_mean_size": 13.4, "mean_absolute_difference_in_changes_between_members_as_percent_of_their_mean_size": 8.3}, "HSE06 against r²SCAN+rVV10": {"on_each_member's_sign": {"agree": 2, "disagree": 0}, "on_each_pair's_order": {"agree": 1, "disagree": 0}, "mean_difference": -6.8, "mean_absolute_difference_as_percent_of_the_mean_size": 11.7, "mean_absolute_difference_in_changes_between_members_as_percent_of_their_mean_size": 17.1}}}, {"quantity": "the barrier to uniform reversal across the cation planes, in meV per formula unit", "methods_and_checks": ["DFT, from structures that the learned potential PET-MAD proposed. Each semilocal functional has its own relaxations, and any other method is a single point on those of r²SCAN+rVV10. A film is a bulk cell, strained from its own composition's stress-free polar phase. A barrier is its top over the starting state, so it leaves out the larger climb from any lower structure on the way. Barriers have no measured values. The nearest checks against measurements follow, for r²SCAN+rVV10. The steepest slope of a uniform reversal's energy against its polarisation, on the route where it's least, against the coercive fields along c of (111) HfO2 films with Ce, Y or Zr: 7.7 times as large on 5 values (mark 50%). This missed our marks. Films switch by nuclei and moving walls."], "members": [{"member": "HfO2", "note": "Its own record lists a doubt. In LDA the band across the cation planes settled on another way than in r²SCAN+rVV10, so its top (141.0 meV per formula unit) isn't counted as this route's barrier.", "r²SCAN+rVV10": 143.6, "r²SCAN": 152.0, "PBEsol": 141.5, "HSE06": 161.3}, {"member": "ZrO2", "r²SCAN+rVV10": 116.5, "r²SCAN": 123.8, "PBEsol": 119.2, "LDA": 122.7, "HSE06": 140.7}], "agreement": {"margin": 2.0, "all methods": {"on_each_member's_sign": {"agree": 2, "disagree": 0}, "on_each_pair's_order": {"agree": 1, "disagree": 0}}, "r²SCAN against r²SCAN+rVV10": {"on_each_member's_sign": {"agree": 2, "disagree": 0}, "on_each_pair's_order": {"agree": 1, "disagree": 0}, "mean_difference": 7.85, "mean_absolute_difference_as_percent_of_the_mean_size": 6.0, "mean_absolute_difference_in_changes_between_members_as_percent_of_their_mean_size": 4.1}, "PBEsol against r²SCAN+rVV10": {"on_each_member's_sign": {"agree": 2, "disagree": 0}, "on_each_pair's_order": {"agree": 1, "disagree": 0}, "mean_difference": 0.3, "mean_absolute_difference_as_percent_of_the_mean_size": 1.8, "mean_absolute_difference_in_changes_between_members_as_percent_of_their_mean_size": 17.7}, "HSE06 against r²SCAN+rVV10": {"on_each_member's_sign": {"agree": 2, "disagree": 0}, "on_each_pair's_order": {"agree": 1, "disagree": 0}, "mean_difference": 21.0, "mean_absolute_difference_as_percent_of_the_mean_size": 16.1, "mean_absolute_difference_in_changes_between_members_as_percent_of_their_mean_size": 24.0}}}, {"quantity": "the barrier on the lowest free path found, in meV per formula unit", "methods_and_checks": ["DFT, from structures that the learned potential PET-MAD proposed. Each semilocal functional has its own relaxations, and any other method is a single point on those of r²SCAN+rVV10. A film is a bulk cell, strained from its own composition's stress-free polar phase. A barrier is its top over the starting state, so it leaves out the larger climb from any lower structure on the way. On a free path the rows of atoms needn't reverse in step, so its barrier depends on the cell's size. The main method is r²SCAN+rVV10. The other methods have only the saddle that is highest in the main one. Barriers have no measured values. The nearest checks against measurements follow, for r²SCAN+rVV10. The steepest slope of a uniform reversal's energy against its polarisation, on the route where it's least, against the coercive fields along c of (111) HfO2 films with Ce, Y or Zr: 7.7 times as large on 5 values (mark 50%). This missed our marks. Films switch by nuclei and moving walls."], "members": [{"member": "HfO2", "r²SCAN+rVV10": 30.1, "r²SCAN": 29.1, "PBEsol": 27.7, "LDA": 30.6, "HSE06": 30.3}, {"member": "ZrO2", "r²SCAN+rVV10": 27.3, "r²SCAN": 32.4, "PBEsol": 29.7, "LDA": 29.7}]}, {"quantity": "the polarisation that reverses by the tetragonal structure, in μC/cm²", "methods_and_checks": ["DFT, from structures that the learned potential PET-MAD proposed. Each semilocal functional has its own relaxations, and any other method is a single point on those of r²SCAN+rVV10. A film is a bulk cell, strained from its own composition's stress-free polar phase. The nearest checks against measurements follow, for r²SCAN+rVV10. The polarisation by the tetragonal route, against spontaneous ones inferred from Y-doped HfO2 films: 12% off on 3 values (mark 20%). This met our marks. That polarisation, against √3 times the remanent one of (111) HfO2 films with Ce, Y or Zr: 2.1 times as large on 5 values (mark 20%); the changes are 46% off; 2 of 2 go the right way. This missed our marks. A remanent value counts only the part of a film that is polar and switches."], "members": [{"member": "HfO2", "r²SCAN+rVV10": 53.8, "r²SCAN": 52.3, "PBEsol": 53.8, "LDA": 55.2}, {"member": "ZrO2", "note": "Its own record lists a doubt. In LDA, the reversed state of the route by the tetragonal structure relaxed to a structure nearer to the tetragonal phase.", "r²SCAN+rVV10": 51.1, "r²SCAN": 50.4, "PBEsol": 50.3}], "agreement": {"margin": 0.3, "all methods": {"on_each_member's_sign": {"agree": 2, "disagree": 0}, "on_each_pair's_order": {"agree": 1, "disagree": 0}}, "r²SCAN against r²SCAN+rVV10": {"on_each_member's_sign": {"agree": 2, "disagree": 0}, "on_each_pair's_order": {"agree": 1, "disagree": 0}, "mean_difference": -1.1, "mean_absolute_difference_as_percent_of_the_mean_size": 2.1, "mean_absolute_difference_in_changes_between_members_as_percent_of_their_mean_size": 29.6}, "PBEsol against r²SCAN+rVV10": {"on_each_member's_sign": {"agree": 2, "disagree": 0}, "on_each_pair's_order": {"agree": 1, "disagree": 0}, "mean_difference": -0.4, "mean_absolute_difference_as_percent_of_the_mean_size": 0.8, "mean_absolute_difference_in_changes_between_members_as_percent_of_their_mean_size": 29.6}}}, {"quantity": "the polarisation that reverses across the cation planes, in μC/cm²", "methods_and_checks": ["DFT, from structures that the learned potential PET-MAD proposed. Each semilocal functional has its own relaxations, and any other method is a single point on those of r²SCAN+rVV10. A film is a bulk cell, strained from its own composition's stress-free polar phase. The nearest checks against measurements follow, for r²SCAN+rVV10. The polarisation by the tetragonal route, against spontaneous ones inferred from Y-doped HfO2 films: 12% off on 3 values (mark 20%). This met our marks. That polarisation, against √3 times the remanent one of (111) HfO2 films with Ce, Y or Zr: 2.1 times as large on 5 values (mark 20%); the changes are 46% off; 2 of 2 go the right way. This missed our marks. A remanent value counts only the part of a film that is polar and switches."], "members": [{"member": "HfO2", "r²SCAN+rVV10": 65.6, "r²SCAN": 66.6, "PBEsol": 66.0, "LDA": 66.4}, {"member": "ZrO2", "r²SCAN+rVV10": 64.1, "r²SCAN": 65.4, "PBEsol": 65.1, "LDA": 66.3}], "agreement": {"margin": 0.3, "all methods": {"on_each_member's_sign": {"agree": 2, "disagree": 0}, "on_each_pair's_order": {"agree": 0, "disagree": 0, "too_close_to_tell": 1}}, "r²SCAN against r²SCAN+rVV10": {"on_each_member's_sign": {"agree": 2, "disagree": 0}, "on_each_pair's_order": {"agree": 1, "disagree": 0}, "mean_difference": 1.15, "mean_absolute_difference_as_percent_of_the_mean_size": 1.8, "mean_absolute_difference_in_changes_between_members_as_percent_of_their_mean_size": 20.0}, "PBEsol against r²SCAN+rVV10": {"on_each_member's_sign": {"agree": 2, "disagree": 0}, "on_each_pair's_order": {"agree": 1, "disagree": 0}, "mean_difference": 0.7, "mean_absolute_difference_as_percent_of_the_mean_size": 1.1, "mean_absolute_difference_in_changes_between_members_as_percent_of_their_mean_size": 40.0}, "LDA against r²SCAN+rVV10": {"on_each_member's_sign": {"agree": 2, "disagree": 0}, "on_each_pair's_order": {"agree": 0, "disagree": 0, "too_close_to_tell": 1}, "mean_difference": 1.5, "mean_absolute_difference_as_percent_of_the_mean_size": 2.3, "mean_absolute_difference_in_changes_between_members_as_percent_of_their_mean_size": 93.3}}}]}